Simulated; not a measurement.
{"formula": "Na3NbO4", "space_group": "C2/m", "property": "lattice thermal conductivity", "of": {"temperature_K": 300}, "method": {"name": "the phonons' Boltzmann equation with three-phonon, four-phonon and isotope scattering, and wave-like tunnelling between branches, on forces from r²SCAN", "program": "The DFT code, phono3py 4.13 and FourPhonon 1.3, with our own scripts for the force constants", "known_error": "In our test of r²SCAN near 300 K on 44 crystals that are bonded in three dimensions, it lay typically 13% above single crystals' measured values and 50% above polycrystals', and one in ten was off by a factor of 2."}, "notes": ["The conductivity is a mean over directions, for the perfect lattice as it is at 0 K, whether or not that survives to this temperature.", "The force constants were fitted to the forces in 70 randomly displaced supercells, with Born charges found by perturbation theory with r²SCAN.", "The strongest bonds set the cubic forces' share, which says little of a loosely held atom.", "The carriers' medians are weighted by the heat that each mode carries, and that of the free path needn't be the product of the other two. These medians follow whichever modes still carry the heat, so more scattering can raise them.", "Branches are counted from the lowest at each wavevector.", "The phonons' mesh has 210 wavevectors, and a listed mode's share of the heat is that of all its equivalent wavevectors together. The modes nearest Γ also stand for the longer waves that the mesh misses, so their shares, and those of the lowest frequencies, depend on the mesh. The four-phonon rates are sampled at random, so the lifetime and share of a mode that is scattered mostly that way can be far off.", "Tunnelling between branches is in the conductivity, and is left out of the shares of the heat and of the medians.", "An element's sites are numbered in the order in which the structure lists them.", "Wavevectors q are in the reciprocal axes of the conventional cell. After ≡ comes the shortest equivalent one.", "The remaining notes are on the crystal's structure and ground state.", "In a wide-gap oxide of Ti, V, Nb, Ta, Mo or W, the gap in r²SCAN is typically 0 to 15% below the measured edge of absorption, by our tests."], "structure": {"cell": {"a": 11.077, "b": 12.959, "c": 5.717, "beta": 109.3}, "sites": [["Na", "2a", 0, 0, 0], ["Na", "2b", 0, 0.5, 0], ["Na", "4f", 0.25, 0.25, 0.5], ["Na", "4g", 0, 0.2408, 0], ["Na", "4h", 0, 0.124, 0.5], ["Na", "8j", 0.2456, 0.3734, 0.0203], ["Nb", "4h", 0, 0.3662, 0.5], ["Nb", "4i", 0.2388, 0, 0.47], ["O", "4i", 0.1546, 0, 0.7074], ["O", "4i", 0.3872, 0, 0.3016], ["O", "8j", 0.1042, 0.271, 0.7258], ["O", "8j", 0.1202, 0.3881, 0.3092], ["O", "8j", 0.1455, 0.1082, 0.2682]], "relaxed_in": "r²SCAN", "starting_structure": "a measured one from the Crystallography Open Database"}, "values": {"conductivity_W_per_m_K": 2.0, "conductivity_by_axis_W_per_m_K": {"a": 2.1, "b": 1.8, "c": 2.1}, "isotopically_pure_conductivity_W_per_m_K": 2.0, "conductivity_in_100_nm_grains_W_per_m_K": 1.7, "conductivity_by_axis_within_one_100_nm_grain_W_per_m_K": {"a": 1.8, "b": 1.5, "c": 1.8}, "frequency_below_which_heat_is_carried_in_100_nm_grains_cm-1": {"50%": 71, "90%": 282}, "percent_of_heat_by_the_lowest_three_branches_in_100_nm_grains": 53, "lattice_thermal_diffusivity_mm2_per_s": 0.72, "isochoric_heat_capacity_MJ_per_m3_K": 2.75, "heat_carriers": {"median_free_path_nm": 17, "median_speed_km_per_s": 3.4, "median_lifetime_ps": 3.8, "percent_of_heat_capacity_that_carries_half_the_heat": 0.42}, "frequency_below_which_heat_is_carried_cm-1": {"50%": 64, "90%": 241}, "percent_of_heat_by_frequency_cm-1": {"0 to 50": 34, "50 to 100": 39, "100 to 150": 8, "150 to 200": 5, "200 to 250": 5, "250 to 300": 2, "300 to 350": 2, "350 to 400": 1, "over 400": 4}, "percent_of_heat_by_branch": {"1": 5, "2": 34, "3": 20, "4": 13, "5": 3, "6": 1, "7 to 96": 24}, "modes_that_carry_the_most_heat": [{"branch": 3, "at": "q = (1/5, 0, 0)", "equivalent_wavevectors": 2, "frequency_cm-1": 42, "speed_km_per_s": 6.3, "lifetime_ps": 14, "percent_of_heat": 5.4}, {"branch": 2, "at": "q = (1/5, 1/3, 0)", "equivalent_wavevectors": 4, "frequency_cm-1": 41, "speed_km_per_s": 3.7, "lifetime_ps": 16, "percent_of_heat": 5.2}, {"branch": 4, "at": "q = (0, 1/3, 0)", "equivalent_wavevectors": 2, "frequency_cm-1": 52, "speed_km_per_s": 5.8, "lifetime_ps": 8.1, "percent_of_heat": 4.1}, {"branch": 3, "at": "q = (0, 0, 1/7)", "equivalent_wavevectors": 2, "frequency_cm-1": 55, "speed_km_per_s": 6.0, "lifetime_ps": 8.1, "percent_of_heat": 4.0}, {"branch": 2, "at": "q = (1/5, 0, −1/7)", "equivalent_wavevectors": 2, "frequency_cm-1": 36, "speed_km_per_s": 3.9, "lifetime_ps": 17, "percent_of_heat": 3.5}, {"branch": 2, "at": "q = (0, 1/3, 0)", "equivalent_wavevectors": 2, "frequency_cm-1": 33, "speed_km_per_s": 3.7, "lifetime_ps": 16, "percent_of_heat": 3.2}, {"branch": 2, "at": "q = (0, 1/3, 1/7)", "equivalent_wavevectors": 4, "frequency_cm-1": 50, "speed_km_per_s": 3.7, "lifetime_ps": 8.8, "percent_of_heat": 2.8}, {"branch": 2, "at": "q = (1/5, 1/3, −1/7)", "equivalent_wavevectors": 4, "frequency_cm-1": 46, "speed_km_per_s": 3.8, "lifetime_ps": 7.2, "percent_of_heat": 2.3}], "heat_capacity_weighted_anharmonic_linewidth_percent_of_frequency": 3.5, "cubic_forces_at_classical_thermal_displacements_percent_of_harmonic": 17, "four_phonon_percent_of_heat_carrying_phonons_scattering": 17, "tunnelling_percent_of_conductivity": 28}, "ground_state": {"method": "r²SCAN", "program": "dft", "energy_above_hull_meV_per_atom": 0, "magnetic_order": "none"}, "notes_on_the_results": {"notes": ["The conductivity would be 21% higher without four-phonon scattering, and unchanged in the relaxation-time approximation.", "Our own correction for the longest sound waves, which phono3py's mesh samples poorly, gives 13% of the conductivity.", "The grains' walls are taken to scatter every phonon. The conductivity in grains includes 0.55 W/(m K) of tunnelling, which was calculated again with the walls' scattering added to the modes' widths. The values by axis within one grain include tunnelling.", "Tunnelling isn't calculated again for the mean values without four-phonon scattering and with one isotope of each element, but is held at 0.55 W/(m K).", "By the fitted force constants, the lowest optical mode at Γ is 53 cm⁻¹, with 93% of its kinetic energy on Na (86% on Na1); and the lowest mode of the waves that double the cell, at the zone-boundary point q = (1, 0, 0) ≡ (0, 1, 0), is 34 cm⁻¹, with 95% of its kinetic energy on Na (83% on Na1). Under 40 cm⁻¹ the fit can be off by tens of cm⁻¹, and can hide a weak instability. A mode can be low because its atoms are heavy, so these shares needn't show which atom is held most loosely. But a separate calculation by frozen waves gave 48 cm⁻¹ for the lowest mode of the waves that double the cell. So at least one of the two calculations is off there, and the conductivity may be too.", "A separate calculation of its harmonic spectrum, by frozen waves, found no imaginary mode at its own wavevectors."]}, "run_times": {"this_property": ["Drawing of randomly displaced supercells: 4 s on 4 vCPUs (AMD EPYC).", "r²SCAN single point, 74 runs: from 8 s (96 atoms, 4 k-points) to 31 s (160 atoms, 4 k-points) on 16 vCPUs (AMD EPYC), summing to 23 min.", "r²SCAN DFPT permittivity and Born charges with their ground state (32 atoms, 32 k-points, further k-points of its own for the field's response): 15 s on 16 vCPUs (AMD EPYC).", "phono3py and FourPhonon, phonon Boltzmann transport with three-phonon scattering and randomly sampled four-phonon processes, after a fit of force constants to given forces (32 atoms, 210 three-phonon q-points): 14 min on 16 vCPUs (AMD EPYC).", "Together these used 10 vCPU-hours."]}}